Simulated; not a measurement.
{"formula": "LaYFe2Ge4", "space_group": "Pm", "property": "Bader charges", "method": {"name": "r²SCAN, with Bader's analysis of the density", "program": "our DFT code", "known_error": "In our tests on over 100 crystals, our DFT code's and VASP's mean charges of an element differed by 0.01 e in the median, and by about 0.3 e at most, in perchlorates, where our DFT code's match a calculation with all the electrons."}, "notes": ["Sites are numbered by element in the order of the structure's list, and are given only where an element's atoms differ by 0.05 e or more.", "A Bader charge is not an oxidation state: in a salt it's usually smaller, and in an alloy it also counts how the atoms share the space.", "Our own script averages the atoms' charges, and gives any maximum of the density on a bond between two like atoms of a non-metal or metalloid to those atoms.", "Electrons between the atoms, as in an electride, count as an atom's unless the density has a maximum there.", "The remaining notes are on the crystal's structure and ground state.", "r²SCAN puts the magnetic metals Cr, Fe and Co too low in energy beside many of their compounds, so one that has been made can seem unstable, most of all where that element is among its competing phases.", "A non-collinear magnetic order, of which none was calculated, may be lower.", "r²SCAN can give a metal moments that are too large, or that the real one lacks, and can choose the wrong order."], "caution": "The crystal's structure or ground state is in some doubt; see the notes after the results.", "values": {"mean_charges_e": {"La": 1.46, "Y": 1.69, "Fe": -0.1, "Ge": -0.74}, "charges_of_unlike_sites_e": {"Fe1": -0.13, "Fe2": -0.06, "Ge1": -0.58, "Ge2": -0.9, "Ge3": -0.91, "Ge4": -0.58}, "mean_basin_volumes_Å3": {"La": 21.9, "Y": 16.6, "Fe": 14.0, "Ge": 21.8}}, "structure": {"cell": {"a": 4.418, "b": 4.274, "c": 8.391, "beta": 104.33}, "sites": [["La", "1a", 0, 0, 0], ["Y", "1b", 0.238, 0.5, 0.4232], ["Fe", "1a", 0.7364, 0, 0.5864], ["Fe", "1b", 0.4836, 0.5, 0.8255], ["Ge", "1a", 0.3089, 0, 0.7028], ["Ge", "1a", 0.6671, 0, 0.3044], ["Ge", "1b", 0.5662, 0.5, 0.1185], ["Ge", "1b", 0.9098, 0.5, 0.7026]], "relaxed_in": "r²SCAN", "starting_structure": "a calculated one from the Open Quantum Materials Database"}, "ground_state": {"method": "r²SCAN", "program": "our DFT code", "energy_above_hull_meV_per_atom": 74, "magnetic_order": "antiferromagnetic"}, "notes_on_the_results": {"notes": ["The remaining notes are on the crystal's structure and ground state.", "In its magnetic order, a distortion strains the crystal by up to 0.3% and shifts atoms by up to 0.06 Å, which is averaged out in the structure that is given."]}, "run_times": {"this_property": ["Our DFT code, r²SCAN single point with Bader charges (16 atoms, 288 k-points, spin-polarised): 1.9 min on 16 vCPUs (AMD EPYC)."]}}